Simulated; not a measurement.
{"material": "amorphous Ta₀.₇Sc₀.₃O₂.₂ on 4H-SiC", "family": "amorphous insulators on GaN and silicon carbide", "design": {"channel": "4H-SiC", "host": "Ta", "guest": "Sc", "share": 0.3, "nitrogen": 0}, "what": "one cell of amorphous Ta₀.₇Sc₀.₃O₂.₂", "formula": "Sc9Ta21O66", "method": "Quenched from the melt with the learned potential PET-MAD, which also gave the vibrations, and relaxed with its cell in r²SCAN (our DFT code). The gap with vibrations is from one snapshot, so its difference from the gap at rest is noisy. A gap is at Γ. It passes over one filled level for every 20 anions, and up to as many empty ones that are spread over fewer than ten atoms. The optical permittivity is from r²SCAN in VASP.", "check_against_measurements": {"summary": "Barriers for holes were compared with 18 photoemission values from three groups, mostly of simple oxides on GaN. A change of insulator within one group's values was 0.63 eV off, against 1.03 eV for predicting no change, but among the metal oxides alone it was hardly better than predicting no change. Barriers for electrons failed the same check (1.6 eV off, no better than no change), and oxynitrides, the interface's own dipole and the other properties are unchecked.", "properties": {"barrier for holes": {"bar": "missed, with an error in a change of 0.63 eV, where 0.5 was allowed and predicting no change gives 1.03", "least_change_taken_as_resolved": "0.65 eV"}}, "failed": {"barrier for electrons": "an error in a change of 1.63 eV, against a bar of 0.50 and 1.60 for predicting no change"}}, "known_limit": "Against 12 measured cases on GaN and SiC, ten of this method's conduction edges were within about 0.8 eV, as often high as low. MgO's was about 3 eV too low, and that of an oxide of Al and Ti 1.5 eV too high. So a change in the barrier for electrons between insulators was no better than predicting none.", "caveats": ["By our own rule, a cell is partly crystallised if its cations' strongest Bragg peak is over half a perfect crystal's. Glassy ones have 0.15 to 0.4 of it, and some lie between.", "The hybrid's gaps of these glasses can miss those of real films by about 2 eV either way. Silica's is 9.9 eV against a measured 8.9 (Afanas'ev and Stesmans, 2000), and MgO's barriers on GaN are 2.3 eV for holes and 0.1 for electrons, against a measured 1.2 and 2.8 (Supardan and colleagues, 2019)."], "quench_ps": 13.8, "partly_crystallised": false, "density_g_cm3": 6.103, "optical_permittivity_zz": 3.654, "gap_ev": {"r2scan": 4.072, "hse06": 5.17, "dielectric_dependent_pbe0": 6.163, "dielectric_dependent_pbe0_with_vibrations": 5.956}, "cations": {"Sc": {"anions_around": 6.0, "median_bond_angstrom": 2.135}, "Ta": {"anions_around": 5.714, "median_bond_angstrom": 1.957}}, "largest_force_left_ev_angstrom": 0.026, "structure_from_learned_potential": {"lattice_angstrom": [[11.331, 0.0, 0.0], [0.0, 11.331, 0.0], [0.0, 0.0, 11.331]], "sites_fractional": [["O", 0.1837, 0.541, 0.7531], ["Ta", 0.4655, 0.3198, 0.3254], ["O", 0.2178, 0.2439, 0.0349], ["O", 0.7862, 0.3768, 0.5774], ["Ta", 0.9745, 0.0858, 0.7953], ["Ta", 0.2965, 0.8785, 0.9174], ["O", 0.2235, 0.3078, 0.5855], ["O", 0.0812, 0.002, 0.49], ["O", 0.4822, 0.2035, 0.4357], ["O", 0.7213, 0.6628, 0.1579], ["Ta", 0.6799, 0.1152, 0.7022], ["O", 0.5783, 0.7765, 0.8332], ["Ta", 0.0982, 0.4157, 0.5424], ["O", 0.3113, 0.004, 0.1377], ["O", 0.1151, 0.7476, 0.6119], ["Sc", 0.4774, 0.9155, 0.1624], ["Ta", 0.8368, 0.3397, 0.7432], ["O", 0.5249, 0.5253, 0.1406], ["Ta", 0.7187, 0.8929, 0.8739], ["O", 0.5389, 0.4568, 0.3936], ["O", 0.317, 0.0334, 0.883], ["Sc", 0.5265, 0.0283, 0.4502], ["O", 0.6936, 0.0916, 0.5352], ["O", 0.7857, 0.8176, 0.7408], ["O", 0.3552, 0.8147, 0.7605], ["O", 0.7749, 0.4168, 0.0791], ["O", 0.6663, 0.8789, 0.0483], ["O", 0.5311, 0.8857, 0.5618], ["O", 0.5274, 0.1759, 0.6709], ["O", 0.8536, 0.6242, 0.6168], ["Sc", 0.847, 0.2026, 0.4794], ["O", 0.7517, 0.7184, 0.9425], ["O", 0.2156, 0.534, 0.5138], ["O", 0.3823, 0.6546, 0.6187], ["O", 0.8306, 0.4853, 0.8175], ["O", 0.511, 0.0617, 0.0316], ["O", 0.3156, 0.1098, 0.5873], ["O", 0.8641, 0.1722, 0.6612], ["O", 0.6042, 0.5411, 0.9165], ["Ta", 0.6098, 0.4326, 0.0374], ["Sc", 0.024, 0.5213, 0.8291], ["Sc", 0.5816, 0.6192, 0.2937], ["O", 0.8684, 0.8643, 0.2426], ["O", 0.7553, 0.1582, 0.1247], ["O", 0.5388, 0.2883, 0.0001], ["Ta", 0.9613, 0.9336, 0.3699], ["O", 0.5265, 0.7594, 0.1991], ["Ta", 0.0631, 0.2692, 0.0021], ["Ta", 0.023, 0.8113, 0.9319], ["O", 0.6972, 0.2672, 0.7883], ["O", 0.1813, 0.7514, 0.8552], ["O", 0.4371, 0.6522, 0.3957], ["O", 0.9444, 0.2673, 0.8533], ["O", 0.2191, 0.1453, 0.3615], ["O", 0.093, 0.1318, 0.6915], ["Ta", 0.5084, 0.7698, 0.6736], ["Sc", 0.9423, 0.7842, 0.6523], ["O", 0.9699, 0.718, 0.0627], ["O", 0.0068, 0.9193, 0.7806], ["O", 0.4334, 0.4104, 0.6047], ["Sc", 0.5763, 0.7068, 0.0271], ["O", 0.3269, 0.4024, 0.3654], ["O", 0.9041, 0.8443, 0.4911], ["O", 0.0676, 0.4288, 0.9661], ["O", 0.8229, 0.3267, 0.3509], ["O", 0.5791, 0.0417, 0.2658], ["Sc", 0.7293, 0.6392, 0.7841], ["O", 0.802, 0.0461, 0.8237], ["O", 0.9743, 0.2738, 0.144], ["O", 0.6133, 0.6484, 0.6462], ["O", 0.0342, 0.2628, 0.4848], ["O", 0.8775, 0.8989, 0.9716], ["O", 0.3858, 0.9444, 0.3544], ["Ta", 0.3838, 0.2592, 0.658], ["O", 0.4267, 0.2245, 0.1897], ["Ta", 0.1601, 0.1393, 0.5312], ["O", 0.1502, 0.8894, 0.0077], ["Ta", 0.8141, 0.2985, 0.1905], ["O", 0.8891, 0.0797, 0.3648], ["O", 0.9846, 0.4969, 0.44], ["O", 0.9717, 0.6893, 0.8209], ["O", 0.1106, 0.9086, 0.2838], ["Ta", 0.5826, 0.1558, 0.143], ["Ta", 0.8173, 0.7829, 0.1062], ["Ta", 0.2489, 0.0023, 0.2859], ["Ta", 0.3873, 0.5235, 0.4792], ["O", 0.4161, 0.8165, 0.01], ["Sc", 0.3697, 0.1793, 0.9705], ["O", 0.3518, 0.2693, 0.8138], ["O", 0.0435, 0.1042, 0.9427], ["O", 0.0026, 0.4179, 0.6763], ["O", 0.6046, 0.9884, 0.7816], ["Ta", 0.2321, 0.6865, 0.7011], ["O", 0.6253, 0.3151, 0.2219], ["Ta", 0.8291, 0.521, 0.4937], ["O", 0.7355, 0.5949, 0.3886]]}, "structure_after_r2scan": {"lattice_angstrom": [[11.555, 0.047, -0.081], [0.047, 11.235, -0.009], [-0.081, -0.009, 11.025]], "sites_fractional": [["O", 0.1599, 0.5268, 0.7267], ["Ta", 0.4807, 0.3318, 0.3204], ["O", 0.2145, 0.2517, 0.0467], ["O", 0.7934, 0.3841, 0.5811], ["Ta", 0.9802, 0.0878, 0.7933], ["Ta", 0.2845, 0.8634, 0.9046], ["O", 0.2325, 0.3122, 0.5898], ["O", 0.0828, 0.0226, 0.442], ["O", 0.4689, 0.2135, 0.4347], ["O", 0.7076, 0.6394, 0.1345], ["Ta", 0.6905, 0.1246, 0.7074], ["O", 0.562, 0.8029, 0.8298], ["Ta", 0.1147, 0.4331, 0.5714], ["O", 0.2899, 0.0301, 0.1333], ["O", 0.1152, 0.7578, 0.5953], ["Sc", 0.4435, 0.9084, 0.1848], ["Ta", 0.8409, 0.3466, 0.7528], ["O", 0.5365, 0.4721, 0.1909], ["Ta", 0.721, 0.8983, 0.8694], ["O", 0.5576, 0.4543, 0.4233], ["O", 0.3002, 0.0209, 0.8826], ["Sc", 0.5454, 0.0557, 0.4726], ["O", 0.7093, 0.0998, 0.534], ["O", 0.7812, 0.8291, 0.7239], ["O", 0.3357, 0.8137, 0.741], ["O", 0.7854, 0.3945, 0.1039], ["O", 0.6736, 0.8736, 0.0436], ["O", 0.5278, 0.8991, 0.5665], ["O", 0.5321, 0.1583, 0.6503], ["O", 0.8579, 0.628, 0.5975], ["Sc", 0.8626, 0.2212, 0.4868], ["O", 0.7435, 0.717, 0.9219], ["O", 0.234, 0.5493, 0.5269], ["O", 0.3915, 0.6427, 0.6363], ["O", 0.8295, 0.4917, 0.8324], ["O", 0.4978, 0.0463, 0.0448], ["O", 0.3097, 0.109, 0.5913], ["O", 0.8695, 0.181, 0.6672], ["O", 0.5729, 0.5484, 0.9445], ["Ta", 0.6268, 0.4388, 0.0561], ["Sc", 0.0201, 0.5275, 0.8392], ["Sc", 0.5901, 0.6192, 0.3001], ["O", 0.847, 0.8573, 0.2337], ["O", 0.7508, 0.1376, 0.1177], ["O", 0.5824, 0.2876, 0.0179], ["Ta", 0.9402, 0.958, 0.3389], ["O", 0.5225, 0.7519, 0.1935], ["Ta", 0.0614, 0.2665, 0.0133], ["Ta", 0.0154, 0.8041, 0.9227], ["O", 0.6941, 0.2767, 0.7824], ["O", 0.1723, 0.7221, 0.8447], ["O", 0.4658, 0.6603, 0.4195], ["O", 0.9339, 0.2586, 0.87], ["O", 0.2321, 0.1614, 0.3564], ["O", 0.0887, 0.1178, 0.6769], ["Ta", 0.5045, 0.7734, 0.6705], ["Sc", 0.9423, 0.7935, 0.6332], ["O", 0.9585, 0.6978, 0.0478], ["O", 0.0055, 0.916, 0.7768], ["O", 0.4388, 0.4044, 0.6244], ["Sc", 0.564, 0.7206, 0.012], ["O", 0.3487, 0.4242, 0.3641], ["O", 0.9059, 0.8794, 0.4792], ["O", 0.0604, 0.4277, 0.9753], ["O", 0.8471, 0.354, 0.3606], ["O", 0.5584, 0.0289, 0.2799], ["Sc", 0.7552, 0.6473, 0.7545], ["O", 0.8123, 0.0438, 0.8188], ["O", 0.9766, 0.2492, 0.156], ["O", 0.6158, 0.6568, 0.6451], ["O", 0.0409, 0.2765, 0.4977], ["O", 0.8772, 0.891, 0.9707], ["O", 0.3297, 0.912, 0.3315], ["Ta", 0.3913, 0.248, 0.6644], ["O", 0.4408, 0.2345, 0.1798], ["Ta", 0.1642, 0.1516, 0.5193], ["O", 0.1446, 0.8722, 0.0], ["Ta", 0.8181, 0.2672, 0.2095], ["O", 0.8715, 0.1132, 0.3358], ["O", 0.0103, 0.5097, 0.4561], ["O", 0.9572, 0.6912, 0.8006], ["O", 0.0692, 0.9366, 0.2337], ["Ta", 0.586, 0.1406, 0.1481], ["Ta", 0.8089, 0.7629, 0.0938], ["Ta", 0.2148, 0.0121, 0.2776], ["Ta", 0.413, 0.5232, 0.494], ["O", 0.3981, 0.813, 0.0119], ["Sc", 0.352, 0.1544, 0.9942], ["O", 0.3696, 0.2464, 0.8259], ["O", 0.0627, 0.1042, 0.9381], ["O", 0.996, 0.4075, 0.6945], ["O", 0.611, 0.0146, 0.8064], ["Ta", 0.2273, 0.678, 0.6776], ["O", 0.6493, 0.2679, 0.2711], ["Ta", 0.8465, 0.511, 0.4723], ["O", 0.7565, 0.5961, 0.3686]]}, "run_times": ["r²SCAN and HSE06 on the channel's crystal in our DFT code (8 atoms): 8 s on 16 vCPUs (Intel Xeon).", "melt, quench and vibrations of the glass with PET-MAD, 6 runs (96 atoms): 1,505 to 1,688 s each on 4 vCPUs (AMD EPYC).", "r²SCAN relaxation of the glass in our DFT code, 6 runs (96 atoms): 323 to 549 s each on 16 vCPUs (Intel Xeon).", "levels of the glass in our DFT code, once with HSE06 and twice with dielectric-dependent PBE0, 6 runs (96 atoms): 288 to 812 s each on 16 vCPUs (Intel Xeon).", "melt and quench of the insulator on the channel with PET-MAD, 10 runs (276 atoms): 730 to 1,356 s each on 16 vCPUs (AMD EPYC, Intel Xeon).", "r²SCAN relaxation of the stack in our DFT code, 10 runs (372 atoms): 285 to 826 s each on 16 vCPUs (AMD EPYC, Intel Xeon)."]}